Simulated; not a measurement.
{"formula": "Li5La5Si4N12", "space_group": "P-4b2", "property": "relaxed structure and formation energy", "method": {"name": "r²SCAN", "program": "dft", "known_error": "On compounds other than oxides and halides in our tests, it missed measured formation enthalpies by 0.06 eV per atom and volumes by 1.6% on average. Its competing phases and elements may have used any of our builds. Put on one zero, their energies agreed within 0.13 meV per atom in nine of ten, but about one magnetic run in fifty ended in another state."}, "notes": ["A learned potential took the relaxation's first steps, and DFT finished it. No distortion of lower symmetry was looked for, except any that an order of spins or orbitals brings, so the crystal may be unstable against one.", "The hull is built from a list of measured and predicted phases of these elements, in the same method. Most of those were relaxed by a learned potential and then loosely by DFT, which in a few left the potential's cell as it was.", "A label such as Li1 counts that element's sites, in the structure's order.", "The formation energy is relative to bcc Li, double hcp La, diamond Si and N₂ molecules.", "Our list of phases has no other structure of this formula, so none was compared.", "The gap in r²SCAN is typically 20 to 30% too narrow, by our tests."], "values": {"formation_energy_eV_per_atom": -1.391, "energy_above_hull_meV_per_atom": 0, "cohesive_energy_eV_per_atom": 5.38, "band_gap_eV": 2.87, "gap_is_direct": false, "least_direct_gap_eV": 2.92, "density_g_per_cm3": 4.92, "volume_Å3_per_atom": 13.1, "magnetic_order": "none", "dimensions_of_bonding": 3, "is_polar": false, "nearest_neighbours_Å": {"Si–N": 1.73, "Li–N": 2.06, "La–N": 2.51}, "neighbours": {"Li1": "4 N at 2.17 Å, 4 Li at 2.74 Å and 2 La at 2.79 Å", "Li2": "4 N at 2.06 to 2.24 Å, 2 Li at 2.16 and 2.74 Å, 2 Si at 2.68 and 3.29 Å and 4 La at 3.01 to 3.29 Å", "La1": "6 N (4 at 2.54 and 2 at 2.69 Å), 6 Li (2 at 2.79 and 4 at 3.29 Å) and 4 Si at 3.20 Å", "La2": "7 N at 2.51 to 2.98 Å, 3 Li (1 at 3.01, 1 at 3.17 and 1 at 3.26 Å), 4 Si at 3.07 to 3.24 Å and 3 La (2 at 3.72 and 1 at 3.76 Å)", "Si": "4 N (1 at 1.73, 2 at 1.75 and 1 at 1.76 Å), 2 Li at 2.68 and 3.13 Å and 5 La at 3.07 to 3.24 Å [SiN₄ tetrahedron, angles 102 to 115°]", "N1": "2 Si at 1.75 Å (137° apart), 2 Li at 2.24 Å and 2 La at 2.57 Å", "N2": "2 Si at 1.75 Å (179° apart) and 3 La (2 at 2.68 and 1 at 2.69 Å)", "N3": "1 Si at 1.73 Å, 3 Li (1 at 2.06, 1 at 2.16 and 1 at 2.17 Å) and 2 La at 2.54 and 2.61 Å", "N4": "1 Si at 1.76 Å, 1 Li at 2.17 Å and 4 La (3 at 2.51 to 2.62 and 1 at 2.98 Å)"}, "shortest_distances_of_other_pairs_Å": {"Si–Si": 3.26}, "lowest_mixture_of_other_formulas": [{"formula": "Li2SiN2", "space_group": "I-42d", "share_of_atoms": 0.481, "formation_energy_eV_per_atom": -1.118, "structure_is_from": "our own calculations"}, {"formula": "La5Si3N9", "space_group": "Cmce", "share_of_atoms": 0.327, "formation_energy_eV_per_atom": -1.586, "structure_is_from": "the Materials Project"}, {"formula": "LaN", "space_group": "I4mm", "share_of_atoms": 0.192, "formation_energy_eV_per_atom": -1.531, "structure_is_from": "our own calculations"}], "energy_above_that_mixture_meV_per_atom": -41}, "structure": {"cell": {"a": 11.043, "c": 5.586}, "sites": [["Li", "2c", 0, 0.5, 0], ["Li", "8i", 0.1153, 0.293, 0.1443], ["La", "2d", 0, 0.5, 0.5], ["La", "8i", 0.1178, 0.8773, 0.2672], ["Si", "8i", 0.1105, 0.7323, 0.7628], ["N", "4g", 0.2128, 0.7128, 0], ["N", "4h", 0.1722, 0.6722, 0.5], ["N", "8i", 0.0301, 0.3325, 0.8051], ["N", "8i", 0.1062, 0.8909, 0.734]], "relaxed_in": "r²SCAN", "before_relaxation": {"source": "a calculated one from the Materials Project", "space_group": "P-4b2", "cell": {"a": 11.067, "c": 5.608}, "sites": [["Li", "2c", 0, 0.5, 0], ["Li", "8i", 0.1171, 0.2892, 0.1469], ["La", "2d", 0, 0.5, 0.5], ["La", "8i", 0.1168, 0.8765, 0.267], ["Si", "8i", 0.1078, 0.7312, 0.7618], ["N", "4g", 0.2096, 0.7096, 0], ["N", "4h", 0.1723, 0.6723, 0.5], ["N", "8i", 0.0341, 0.3324, 0.798], ["N", "8i", 0.1042, 0.8909, 0.7367]]}}, "notes_on_the_results": {"notes": ["Through its 4 N, Li1 shares edges with 4 Li and 2 La, and corners with 4 La and 4 Si. Through its 4 N, Li2 shares faces with 1 Li and 1 La, edges with 1 Li, 1 La and 1 Si, and corners with 5 La and 3 Si. Through its 6 N, La1 shares edges with 2 Li and 4 Si, and corners with 8 Li and 8 La (La–N–La 116 to 128°). Through its 7 N, La2 shares a face with 1 Li, edges with 1 Li, 5 La and 4 Si, and corners with 4 Li, 6 La and 1 Si. Through its 4 N, Si shares edges with 1 Li and 5 La, and corners with 4 Li, 1 La and 2 Si (Si–N–Si 137 to 179°).", "The LaN in the mixture lies 12 meV per atom below a measured form, which is in space group Fm-3m (COD 1537959).", "The relaxed crystal is itself among the listed phases, one from the Materials Project, and the Materials Project or the COD lists a sample in its space group.", "No moments survive from a start with parallel spins.", "The band gap is indirect, from Z to M. The least direct gap lies at M."]}, "run_times": {"relaxation_and_ground_state": ["The learned potential PET-MAD, first guess at the structure, which DFT may not use (52 atoms): 16 s on 4 vCPUs (AMD EPYC).", "r²SCAN single point (52 atoms, 12 k-points, spin-polarised): 46 s on 4 vCPUs (AMD EPYC).", "r²SCAN single point (52 atoms, 72 k-points): 24 s on 16 vCPUs (AMD EPYC).", "r²SCAN relaxation (52 atoms, 12 k-points, 6 steps): 16 s on 16 vCPUs (AMD EPYC).", "r²SCAN single point with band energies, 2 runs (52 atoms, 12 k-points): 20 s (bands at 12 k-points) and 28 s (bands at 28 k-points) on 16 vCPUs (AMD EPYC).", "Together these used 28 vCPU-minutes."]}}